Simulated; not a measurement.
{"material": "amorphous SiO₂/largely crystalline HfO₂ with an oxide layer of 50% La and 50% Mg", "family": "dipole layers between amorphous silica and largely crystalline hafnia", "design": {"dopant": "La", "codopant": "Mg", "share": 50}, "added_cations_1e14_per_cm2": {"La": 3.63, "Mg": 3.63}, "method": "Learned potentials made this structure. NEP89 quenched the two films, and PET-MAD relaxed them, and then, with every mass set to 25 u, melted the middle of the stack at 5000 K, held it at 3200 K for 4.5 ps, cooled it to 1400 K in 9 ps and then to 100 K, and relaxed it. r²SCAN at 500 eV (PAW, Γ point, dipole correction) then relaxed it for up to 12 steps, towards 0.12 eV/Å. Atoms tagged 0 stayed where the potentials put them, and those tagged 2 moved as one body. The undoped stacks' and crystalline oxides' values were calculated beforehand in the DFT code, with the same PAW files. A threshold shift is the vacuum step of a blank, which is the same stack with a layer of HfO₂, less this stack's.", "check_against_measurements": "This method missed its check: for six elements, differences between mean shifts were 0.32 V off, where 0.25 was allowed and predicting no change gives 0.44. That supports a large change's direction, and not its size. The other quantities are unchecked.", "limits": "There is no silicon channel, gate metal or fixed charge, and the layer was put at the interface by hand. The potentials have no explicit long-range electrostatics. PET-MAD's energies favour large dipoles more than r²SCAN's do, so it probably exaggerates differences between layers. The slab's free faces can set its gap. The melt's height is fixed by an assumed volume for each oxide, which the added thickness mostly repeats.", "note": "This is one small glass. Its step scatters from glass to glass by 0.6 to 1.2 V, depending on the layer, so only the mean of many is a prediction. A state's shares are as the DFT code divides it among the atoms, and another division would give other shares.", "zero_of_the_shifts": "The blank only adds HfO₂ to HfO₂, which should shift nothing, yet its vacuum step lies 0.26 ± 0.05 V from that of the stack with no layer, for an unknown cause. So the zero of these shifts is unsure by about that much, and those from the blank were mostly more negative than the measured ones.", "threshold_shift_of_all_cells_V": {"mean": -0.512, "standard_error": 0.077, "cells": 128, "mean_from_the_stack_with_no_layer": -0.247}, "r2SCAN": {"vacuum_step_hafnia_less_silica_eV": -0.251, "slab_gap_eV": 4.093, "highest_filled_state_shares": {"O": 0.95, "Si": 0.01, "Hf": 0.03, "La": 0.01, "Mg": 0.01}, "lowest_empty_state_shares": {"O": 0.52, "Si": 0.15, "Hf": 0.03, "La": 0.27, "Mg": 0.03}, "threshold_shift_V": -1.571, "largest_force_left_eV_per_angstrom": 0.102, "dopants": {"La": {"effective_coordination_number": 5.71, "oxygen_bond_angstrom": 2.444, "share_of_its_oxygens_on_Si": 0.48, "share_of_its_oxygens_on_Hf": 0.57}, "Mg": {"effective_coordination_number": 4.63, "oxygen_bond_angstrom": 2.055, "share_of_its_oxygens_on_Si": 0.31, "share_of_its_oxygens_on_Hf": 0.69}}, "Si_O_Si_bridges": 43, "oxygens_on_one_Si": 10, "O_O_bonds": 0}, "structure_from_the_learned_potentials": {"cell_angstrom": [10.5, 10.5, 28.0], "elements": "O O Si O O O O O O Si Si Si Si O O Si O Si O O O Si Si O O Si O O Si O O O O Si O Si Si O O Si O O O O O O O O Si O O O Si O O O O Si Si Si Si O Si Si O O O O O Si O O Hf O O Hf O Hf Hf O O O Hf Hf O O Hf O Hf O Hf O O O Hf O Hf O O O O O Hf O O O O O O O O O O O O O O O O Hf O O Hf Hf O O O Hf O O Hf Hf O O O Hf O O Hf Hf O Hf Hf Hf O O La La La O O La O O O O O Mg Mg Mg O Mg", "tags": "110010010100100011101110111010101001111001101001011001010110000100111010212121212121211122222212111112212222111211112111111211222211222212212122111111111111111111", "positions_angstrom": [[8.75, 2.652, 12.283], [4.461, 8.538, 9.667], [0.344, 5.976, 5.975], [9.718, 9.804, 5.164], [6.844, 10.03, 14.394], [4.152, 6.838, 7.662], [7.251, 0.693, 5.048], [1.882, 2.246, 9.936], [0.529, 8.757, 7.282], [0.934, 7.807, 13.946], [0.458, 9.596, 8.654], [3.5, 6.407, 6.235], [2.091, 5.18, 10.588], [6.832, 5.11, 6.525], [0.654, 3.058, 7.706], [5.507, 4.121, 6.393], [7.118, 10.176, 9.531], [1.884, 8.211, 11.151], [8.042, 5.694, 8.904], [6.113, 8.684, 7.667], [3.278, 1.851, 12.186], [4.9, 4.215, 9.461], [1.917, 2.418, 11.543], [4.323, 5.068, 5.778], [3.04, 9.181, 11.752], [4.564, 9.249, 11.116], [5.778, 5.527, 9.941], [5.189, 3.599, 7.901], [0.576, 2.082, 8.982], [5.562, 2.706, 5.521], [3.318, 4.6, 9.668], [8.28, 10.356, 7.251], [8.854, 10.475, 11.448], [6.818, 10.139, 7.934], [4.544, 0.043, 5.131], [4.814, 1.74, 11.613], [5.903, 0.862, 14.386], [5.503, 8.543, 12.168], [9.554, 9.183, 9.348], [5.759, 1.071, 5.685], [3.595, 9.379, 7.282], [0.623, 1.579, 12.165], [5.224, 3.022, 10.636], [9.48, 6.137, 6.904], [5.86, 1.84, 12.885], [8.721, 3.647, 7.255], [3.735, 7.748, 5.273], [1.492, 8.947, 9.749], [0.486, 8.895, 5.648], [9.786, 2.075, 9.973], [1.957, 4.028, 11.912], [1.92, 6.02, 6.452], [4.563, 8.34, 8.086], [0.525, 5.179, 10.287], [1.916, 9.595, 5.203], [7.804, 5.288, 11.572], [0.292, 7.362, 5.078], [8.286, 9.336, 10.303], [9.519, 1.496, 11.492], [8.717, 0.44, 5.78], [3.476, 9.358, 5.654], [0.119, 4.393, 5.496], [10.071, 3.192, 6.49], [7.314, 6.141, 10.277], [9.642, 1.796, 5.778], [0.574, 0.648, 8.278], [2.513, 6.701, 11.002], [4.888, 0.336, 10.867], [6.503, 1.873, 15.467], [8.234, 5.179, 7.392], [0.709, 8.106, 12.29], [5.866, 0.78, 7.281], [6.565, 6.0, 21.426], [6.524, 8.489, 18.964], [4.816, 7.113, 21.135], [3.164, 7.141, 17.75], [6.564, 4.627, 22.898], [6.609, 1.819, 17.541], [1.317, 3.336, 22.526], [10.026, 8.51, 18.824], [3.067, 4.627, 22.896], [4.772, 0.722, 17.425], [8.316, 8.586, 22.522], [3.065, 1.876, 17.58], [1.318, 9.842, 20.939], [3.199, 3.294, 18.974], [6.539, 7.037, 17.44], [4.756, 5.762, 17.328], [3.065, 6.0, 21.423], [3.065, 9.877, 22.898], [10.066, 0.753, 21.422], [10.066, 4.63, 22.898], [3.066, 2.186, 22.952], [6.566, 7.436, 22.95], [1.338, 9.587, 18.784], [1.317, 4.591, 20.942], [5.385, 4.771, 15.49], [2.379, 2.566, 15.668], [6.498, 5.842, 19.243], [10.308, 4.115, 14.793], [2.275, 8.604, 14.423], [8.314, 4.591, 20.943], [8.316, 3.336, 22.525], [10.128, 5.442, 19.094], [10.066, 2.188, 22.95], [3.065, 7.436, 22.948], [4.816, 1.865, 21.135], [10.066, 7.439, 22.95], [8.565, 2.908, 17.285], [10.09, 0.532, 19.143], [5.999, 6.714, 15.401], [8.314, 9.841, 20.938], [8.171, 0.357, 17.253], [6.571, 0.508, 19.269], [6.988, 4.293, 14.376], [3.013, 0.548, 19.286], [8.315, 7.116, 21.134], [0.894, 2.849, 17.907], [6.576, 3.217, 18.992], [1.78, 4.47, 15.229], [3.124, 8.522, 19.2], [4.963, 3.288, 17.004], [10.006, 1.48, 17.288], [6.565, 0.75, 21.425], [10.074, 0.696, 15.435], [3.015, 5.819, 19.304], [10.065, 9.879, 22.891], [1.317, 8.586, 22.522], [4.815, 9.838, 20.941], [1.317, 1.868, 21.135], [8.263, 9.544, 18.796], [1.398, 4.48, 18.87], [4.817, 4.589, 20.94], [6.567, 2.186, 22.951], [6.566, 9.877, 22.897], [4.816, 8.584, 22.524], [1.766, 5.438, 16.988], [8.316, 1.867, 21.134], [3.065, 0.75, 21.426], [4.972, 4.383, 18.848], [1.315, 7.116, 21.133], [4.828, 9.726, 18.82], [10.065, 6.002, 21.426], [4.817, 3.335, 22.524], [4.367, 0.313, 14.481], [1.542, 8.151, 17.254], [1.748, 0.424, 14.69], [10.011, 6.975, 16.99], [10.001, 4.956, 12.423], [1.589, 0.388, 17.164], [3.669, 4.909, 14.596], [4.846, 8.435, 14.34], [7.713, 7.771, 10.542], [10.114, 8.291, 14.771], [7.955, 5.543, 17.005], [8.097, 8.326, 16.937], [1.107, 6.184, 14.03], [8.49, 4.052, 15.662], [7.047, 3.564, 12.587], [8.174, 4.506, 18.844], [4.707, 8.361, 17.154], [8.584, 9.747, 15.39]]}, "structure_after_r2SCAN": {"cell_angstrom": [10.5, 10.5, 28.0], "elements": "O O Si O O O O O O Si Si Si Si O O Si O Si O O O Si Si O O Si O O Si O O O O Si O Si Si O O Si O O O O O O O O Si O O O Si O O O O Si Si Si Si O Si Si O O O O O Si O O Hf O O Hf O Hf Hf O O O Hf Hf O O Hf O Hf O Hf O O O Hf O Hf O O O O O Hf O O O O O O O O O O O O O O O O Hf O O Hf Hf O O O Hf O O Hf Hf O O O Hf O O Hf Hf O Hf Hf Hf O O La La La O O La O O O O O Mg Mg Mg O Mg", "tags": "110010010100100011101110111010101001111001101001011001010110000100111010212121212121211122222212111112212222111211112111111211222211222212212122111111111111111111", "positions_angstrom": [[8.698, 2.746, 12.178], [4.442, 8.56, 9.643], [0.344, 5.976, 5.975], [9.718, 9.804, 5.164], [6.779, 10.161, 14.206], [4.152, 6.838, 7.662], [7.251, 0.693, 5.048], [1.87, 2.307, 9.891], [0.529, 8.757, 7.282], [0.852, 8.019, 13.729], [0.458, 9.596, 8.654], [3.5, 6.407, 6.235], [2.055, 5.293, 10.521], [6.832, 5.11, 6.525], [0.654, 3.058, 7.706], [5.507, 4.121, 6.393], [7.119, 10.215, 9.522], [1.947, 8.316, 11.067], [8.023, 5.716, 8.879], [6.113, 8.684, 7.667], [3.246, 1.992, 12.11], [4.848, 4.336, 9.391], [1.873, 2.536, 11.482], [4.323, 5.068, 5.778], [3.115, 9.266, 11.695], [4.586, 9.468, 10.962], [5.701, 5.679, 9.809], [5.189, 3.599, 7.901], [0.563, 2.082, 8.964], [5.562, 2.706, 5.521], [3.262, 4.696, 9.585], [8.28, 10.356, 7.251], [8.836, 10.542, 11.446], [6.818, 10.139, 7.934], [4.544, 0.043, 5.131], [4.742, 1.866, 11.442], [5.857, 0.987, 14.158], [5.669, 8.954, 11.963], [9.579, 9.209, 9.396], [5.759, 1.071, 5.685], [3.595, 9.379, 7.282], [0.597, 1.679, 12.105], [5.19, 3.202, 10.581], [9.48, 6.137, 6.904], [5.848, 1.868, 12.64], [8.721, 3.647, 7.255], [3.735, 7.748, 5.273], [1.594, 9.008, 9.648], [0.486, 8.895, 5.648], [9.759, 2.098, 9.923], [1.876, 4.143, 11.834], [1.92, 6.02, 6.452], [4.563, 8.34, 8.086], [0.509, 5.33, 10.16], [1.916, 9.595, 5.203], [7.664, 5.34, 11.475], [0.292, 7.362, 5.078], [8.28, 9.387, 10.322], [9.483, 1.569, 11.457], [8.717, 0.44, 5.78], [3.476, 9.358, 5.654], [0.119, 4.393, 5.496], [10.071, 3.192, 6.49], [7.239, 6.225, 10.197], [9.642, 1.796, 5.778], [0.574, 0.648, 8.278], [2.522, 6.784, 10.988], [4.707, 0.546, 10.545], [6.476, 2.062, 15.154], [8.234, 5.179, 7.392], [0.684, 8.343, 12.09], [5.866, 0.78, 7.281], [6.51, 6.3, 21.036], [6.453, 8.768, 18.602], [4.761, 7.414, 20.744], [3.096, 7.431, 17.369], [6.508, 4.927, 22.508], [6.576, 2.08, 17.208], [1.262, 3.636, 22.136], [9.967, 8.796, 18.499], [3.012, 4.928, 22.506], [4.724, 0.999, 17.073], [8.261, 8.887, 22.131], [3.028, 2.153, 17.212], [1.263, 10.142, 20.549], [3.138, 3.577, 18.592], [6.489, 7.306, 17.079], [4.681, 6.034, 16.949], [3.01, 6.3, 21.033], [3.01, 10.177, 22.508], [10.011, 1.054, 21.032], [10.011, 4.93, 22.508], [3.011, 2.486, 22.562], [6.511, 7.736, 22.56], [1.278, 9.87, 18.427], [1.262, 4.891, 20.552], [5.266, 5.028, 15.146], [2.355, 2.8, 15.28], [6.432, 6.128, 18.859], [10.216, 4.294, 14.486], [2.223, 8.728, 14.229], [8.259, 4.892, 20.553], [8.261, 3.636, 22.135], [10.079, 5.715, 18.714], [10.011, 2.488, 22.56], [3.01, 7.736, 22.558], [4.761, 2.165, 20.745], [10.011, 7.739, 22.559], [8.511, 3.173, 16.971], [10.054, 0.825, 18.768], [5.967, 6.942, 15.043], [8.259, 10.141, 20.548], [8.142, 0.623, 16.895], [6.526, 0.783, 18.891], [6.874, 4.476, 14.107], [2.951, 0.834, 18.9], [8.26, 7.416, 20.744], [0.841, 3.162, 17.468], [6.504, 3.502, 18.631], [1.704, 4.687, 14.91], [3.08, 8.801, 18.822], [4.908, 3.554, 16.629], [9.963, 1.754, 16.912], [6.51, 1.051, 21.035], [10.022, 0.964, 15.071], [2.957, 6.108, 18.918], [10.01, 10.18, 22.501], [1.262, 8.887, 22.132], [4.76, 10.138, 20.55], [1.262, 2.168, 20.745], [8.203, 9.814, 18.436], [1.354, 4.755, 18.493], [4.762, 4.889, 20.55], [6.512, 2.486, 22.561], [6.511, 10.178, 22.506], [4.761, 8.884, 22.134], [1.708, 5.718, 16.623], [8.26, 2.167, 20.744], [3.01, 1.051, 21.036], [4.909, 4.667, 18.476], [1.26, 7.416, 20.743], [4.773, 9.993, 18.44], [10.01, 6.302, 21.036], [4.762, 3.635, 22.134], [4.314, 0.473, 14.25], [1.464, 8.436, 16.922], [1.715, 0.586, 14.413], [9.948, 7.221, 16.706], [9.872, 5.118, 12.255], [1.527, 0.674, 16.807], [3.556, 5.219, 14.248], [4.767, 8.613, 14.056], [7.708, 7.814, 10.495], [10.046, 8.571, 14.503], [7.901, 5.809, 16.657], [8.05, 8.578, 16.622], [0.934, 6.395, 13.793], [8.392, 4.298, 15.364], [6.965, 3.613, 12.394], [8.116, 4.771, 18.481], [4.654, 8.63, 16.765], [8.553, 9.985, 15.089]]}, "run_times": ["melt and quench of 2 cells with the learned potential PET-MAD, 64 runs (162 atoms): 2,331 to 4,431 s each on 4 vCPUs (AMD EPYC, Intel Xeon).", "r²SCAN relaxation, 128 runs (162 atoms): 132 to 919 s each on 16 vCPUs (AMD EPYC, Intel Xeon).", "HSE06 single point, 4 runs (162 atoms): 407 to 680 s each on 16 vCPUs (AMD EPYC, Intel Xeon)."]}